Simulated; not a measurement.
{"formula": "Zr3PbO", "space_group": "Cmcm", "property": "plasma frequency and Fermi velocity", "method": {"name": "r²SCAN", "program": "The DFT code and BoltzTraP2 26.3.1", "known_error": "In our tests on 28 metals, its plasma frequencies missed the measured ones by 13% in the median and were mostly too high, most of all in the magnets Fe and FeSn, at 1.7 and 2.6 times the measured."}, "notes": ["BoltzTraP2 interpolated the bands from 201 irreducible k-points. The sums over the Fermi surface are at 300 K, without spin–orbit coupling. The plasma frequency is Drude's, unscreened. All electrons are taken to have one mean free path λ, which isn't calculated. Correlations that make electrons heavier are left out."], "values": {"plasma_frequency_eV": 3.0, "rms_fermi_velocity_1e5_m_per_s": 2.99, "resistivity_times_mean_free_path_1e-16_ohm_m2": 17.8, "lowest_plasma_frequency_eV": 2.25, "highest_plasma_frequency_eV": 3.46, "resistivity_times_mean_free_path_along_best_axis_1e-16_ohm_m2": 14.3, "resistivity_times_mean_free_path_along_worst_axis_1e-16_ohm_m2": 27.7}, "structure": {"cell": {"a": 3.583, "b": 11.523, "c": 9.04}, "sites": [["Zr", "4c", 0, 0.0422, 0.25], ["Zr", "8f", 0, 0.3748, 0.0385], ["Pb", "4c", 0, 0.7514, 0.25], ["O", "4a", 0, 0, 0]], "relaxed_in": "r²SCAN", "starting_structure": "a calculated one from the Open Quantum Materials Database"}, "ground_state": {"method": "r²SCAN", "program": "dft", "energy_above_hull_meV_per_atom": 120, "magnetic_order": "none"}, "notes_on_the_results": {"notes": ["The plasma frequency is 3.46 eV along c, 3.17 along a and 2.25 along b, with a root mean square of 3.00. On their own k-mesh, these sums have 0.72 states per eV and atom at the Fermi level.", "The resistivity times λ is 14.3 × 10⁻¹⁶ Ω m² along c, 15.9 along a and 27.7 along b, with a harmonic mean of 17.8."]}, "run_times": {"this_property": ["r²SCAN single point with band energies, 3 runs (10 atoms, 288 k-points): from 7 s (bands at 88 k-points) to 14 s (bands at 320 k-points) on 16 vCPUs (AMD EPYC), summing to 34 s.", "BoltzTraP2, band interpolation and Boltzmann transport, 2 runs (10 atoms, 9 bands): 4 s (201 irreducible k-points) and 5 s (88 irreducible k-points) on 4 vCPUs (AMD EPYC).", "Together these used 9.7 vCPU-minutes."]}}